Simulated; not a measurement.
{"formula": "TaSbS4", "space_group": "P2/m", "property": "optical response and colour of a metal", "method": {"name": "r²SCAN+rVV10", "program": "dft", "known_error": "In our tests on 21 metals, its reflectance near 633 nm missed the measured one by 4 percentage points in the median, but by 19 to 28 in copper, TiN and AuAl₂, and in an earlier test by 38 in VN."}, "notes": ["The spectrum is that of independent particles, without local fields or spin–orbit coupling. The free electrons' damping isn't calculated, but taken as 0.1 eV. The transitions between bands are smeared by 0.1 eV, and their lifetimes, which would smooth peaks and dips, are left out.", "Local fields would change ε most for light polarised perpendicular to its layers.", "The lowest plasmon is taken as the first energy at which ε₁ rises through zero with an ε₂ under 2, or under 5 if that zero is sharp. The strongest peak of energy loss can lie far higher. Over 8 eV ε₁ often grazes zero, so the plasmon can be many eV wide, and another zero could have counted. Its energy hasn't been tested against measurement."], "structure": {"cell": {"a": 6.544, "b": 3.587, "c": 6.29, "beta": 110.56}, "sites": [["Ta", "1a", 0, 0, 0], ["Sb", "1e", 0.5, 0.5, 0], ["S", "2m", 0.218, 0, 0.7566], ["S", "2n", 0.2354, 0.5, 0.2375]], "relaxed_in": "r²SCAN+rVV10", "starting_structure": "a calculated one from the Alexandria database"}, "values": {"unscreened_plasma_energy_of_free_electrons_eV": 1.9, "least_unscreened_plasma_energy_over_polarisations_eV": 0.72, "polarisation_of_plasmon_and_onset": "in the direction in which the crystal conducts best", "lowest_plasmon_eV": 19.79, "interband_onset_eV": null, "reflectance_percent": {"450 nm": 31, "550 nm": 35, "633 nm": 45, "650 nm": 47}, "permittivity_at_633_nm": {"ε1": -2.0, "ε2": 7.0}, "interband_ε2": {"0.5 eV": 7.4, "0.75 eV": 7.3, "1 eV": 8.6, "1.25 eV": 12, "1.5 eV": 22, "2 eV": 6.0, "3 eV": 5.0, "5 eV": 11}, "plasmonic_quality_−ε1/ε2_at_633_nm": 0.29, "colour_CIELAB": {"L*": 66, "a*": 7, "b*": 7, "C*": 10}, "sunlight_absorbed_by_an_opaque_piece_percent": 61, "daylight_through_a_10_nm_film_percent": 53, "width_of_hyperbolic_range_eV": 0.26, "absorption_of_a_small_sphere_in_water_um2_per_um3": {"400 to 700 nm": 15, "700 to 1350 nm": 2.7}, "mean_interband_ε2_from_800_to_2500_nm": 11}, "ground_state": {"method": "r²SCAN+rVV10", "program": "dft", "energy_above_hull_meV_per_atom": 31, "magnetic_order": "none"}, "notes_on_the_results": {"notes": ["A reflectance is a flat surface's at normal incidence, and the colour is that of its mirror reflection in daylight. They and ε are means over polarisations. The film is free-standing, and the sunlight is AM1.5G. The sphere is far smaller than the wavelength, and a value for a range is a mean over photon energy.", "The crystal is so anisotropic that the film is calculated from the whole tensor of ε, and not from its mean. The film's value is the daylight that passes through flat grains which are much wider than the wavelength, averaged over all their orientations, for unpolarised light that falls face on. A single crystal 10 nm thick would pass 43 to 65%, depending on its orientation. A film whose grains are far smaller than its thickness would pass 53%, by Bruggeman's effective medium. We haven't tested either model of the grains against a measured film, and grains of a size between them can give a value outside both.", "The free electrons' plasma energy is 1.90 eV (2.5 along b, 1.9 at 5° from a and 0.7 nearly perpendicular to the ab plane). The plasmon is given for light polarised in the direction in which the crystal conducts best. That polarisation's ε₁ first rises through zero at 0.74 eV, but with an ε₂ of 8.7 that is too damped to count as a plasmon. The lowest zero that is sharp, or has little loss, is the plasmon at 19.79 eV.", "Up to 8 eV, the mean ε₂ of the transitions between bands has local peaks of 25 at 1.6 eV, 6.5 at 2.6 eV and 11 at 5.0 eV. For light polarised in the direction in which the crystal conducts best, the ε₂ of the transitions between bands is already over 1 at 0.3 eV, the lowest energy that is looked at, so no onset is given. A clear window, in which it stays under 1 just above the plasmon, is looked for only where the plasmon lies under 5 eV.", "At 633 nm, by axis, ε is −15 + 13i at 3° from a, −0.27 + 6.7i along b and 8.9 + 0.88i nearly perpendicular to the ab plane. Depending on the polarisation, the reflectance runs from 25 to 73%, a contrast of 48 points.", "Between 0.5 and 5 eV, a small sphere of it in water absorbs with its most prominent peak at 3.48 eV, where its cross-section for each volume is 20 μm² per μm³ and ε is 2.1 + 5.6i for the polarisation that absorbs most. By 5 eV that cross-section has risen further, to 32. The sphere's plasmon needs ε₁ near −3.5 and a small ε₂.", "From 1.91 eV to 2.17 eV the crystal is hyperbolic: ε₁ is negative for one polarisation and positive for another, and in both larger in size than ε₂. The loss matters least at 2.08 eV, where ε is −10 + 8.6i at 3° from a and 9.1 + 0.90i nearly perpendicular to the ab plane. Its lower end is set by the negative ε₁, and just beyond it ε is −17 + 17i at 3° from a. Its upper end is set by the negative ε₁, and just beyond it ε is −6.5 + 6.5i at 3° from a."]}, "run_times": {"this_property": ["r²SCAN+rVV10 single point with independent-particle optics (6 atoms, 420 k-points, 45 empty bands): 18 min on 4 vCPUs (AMD EPYC)."]}}